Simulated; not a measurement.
{"material": "amorphous La₅₆Nb₄₄ oxide", "family": "optical oxide films and glasses", "design": {"base": "Nb", "second": "La", "second_percent": 56, "third": null, "third_percent": 0, "fourth": null, "fourth_percent": 0}, "nominal_atomic_percent": {"La": 19.05, "Nb": 14.97, "O": 65.99}, "method": "One cell of this glass, which learned potentials quenched from the melt and DFT then relaxed. One cell's values scatter about the glass's. Springs kept the hot anions from pairing. So fast a quench leaves more disorder than a real glass has, and the composition may really crystallise or unmix. VASP then calculated the cells in r²SCAN+rVV10 at one k-point, without spin. A cell counts as relaxed if no force is over 0.15 eV/Å. A learned potential proposes how the ions follow a strain or a field, and directions in which it slides are pinned. That can leave one cell's modulus a fifth too high. The moduli are Voigt's averages, an upper bound. Neighbours are counted within 1.32 times the cation's usual distance to its three nearest anions, and their means are over the cations. The mean bond length averages each kind of bond's median. The formation energy is from the elements' crystals and molecules, whose runs had their own cutoff and k-meshes, with no correction. The electrons' responses are plain r²SCAN's. The spectrum is of independent electrons on a finer mesh, with the empty bands raised by HSE06's shift. Tauc's line is fitted where α is 30,000 to 200,000 per cm, and no gap is given where it ends well below the cells' lowest transitions. The index is at 633 nm, from ε∞ in a finite field, with that spectrum's dispersion.", "check_against_measurements": {"summary": "Against measurements on dense films and bulk glasses of oxides and oxynitrides, this method's mean error, and its root-mean-square error in a change, were: density 1% low and 5% (45 cases); Young's modulus 18% low and 21% (29 cases); index 1% high and 3% (34 cases); dielectric constant κ 3% low and 37% (76 cases); Tauc gap 13% low and 23% (31 cases, and 1 with no value). Over amorphous materials of all sorts, they were 1% high and 2% for 50 bond lengths, and 1% high and 13% for 53 coordination numbers. No formation energy or thermal conductivity was compared.", "properties": {"density": {"bar": "met", "least_change_taken_as_resolved": "12%"}, "Young's modulus": {"bar": "missed, with an error in a change of 21% (23% among films), against a bar of 11% and 64% for predicting no change", "least_change_taken_as_resolved": "26%"}, "refractive index": {"bar": "missed, with an error in a change of 4.1% among films, against a bar of 3.5% and 19% for predicting no change", "least_change_taken_as_resolved": "7%"}, "dielectric constant κ": {"bar": "missed, with an error in a change of 37% (45% among films), against a bar of 15% and 90% for predicting no change", "least_change_taken_as_resolved": "57%"}, "Tauc gap": {"bar": "missed, with an error in a change of 23%, against a bar of 9% and 39% for predicting no change", "least_change_taken_as_resolved": "26%"}, "mean bond length": {"bar": "missed, with an error in a change of 2.7% among films, against a bar of 2% and 22% for predicting no change", "least_change_taken_as_resolved": "4%"}, "mean coordination number": {"bar": "missed, with an error in a change of 13% (15% among films), against a bar of 10% and 69% for predicting no change", "least_change_taken_as_resolved": "17%"}}}, "known_limit": "In the comparison with measurements, five of nine films with much La or Zr had a calculated κ of 1.6 to 1.8 times the measured one, though two of LaLuO₃ had a third too little. So a rise in κ that comes from adding either may not be real.", "atoms_in_the_cell": {"La": 19, "Nb": 15, "O": 66}, "density_g_per_cm3": 5.72, "mean_coordination": 6.706, "mean_bond_length_angstrom": 2.307, "formation_energy_ev_per_atom": -3.405, "failures": ["It gave no elastic constants. They came out unstable, which this method's noise can cause."], "structure_from_the_learned_potential": {"cubic_cell_side_angstrom": 11.5, "positions_angstrom": {"La": [[10.308, 2.794, 6.164], [9.856, 9.308, 0.041], [11.177, 11.234, 3.56], [1.701, 8.73, 1.546], [9.069, 5.995, 7.472], [10.458, 9.9, 7.792], [9.959, 6.603, 2.421], [4.498, 4.031, 5.961], [0.807, 5.669, 10.843], [9.641, 1.542, 10.083], [4.797, 5.784, 9.655], [4.36, 11.492, 8.415], [6.476, 7.972, 1.447], [7.212, 1.322, 3.417], [1.171, 0.374, 0.113], [1.641, 3.792, 3.197], [1.372, 5.733, 7.003], [5.148, 7.786, 6.252], [4.049, 11.008, 3.397]], "Nb": [[2.084, 1.686, 5.978], [4.145, 2.021, 0.167], [7.573, 0.1, 6.566], [7.04, 8.752, 9.188], [6.609, 0.026, 0.345], [6.871, 2.859, 8.705], [2.021, 9.761, 5.894], [10.09, 2.976, 1.922], [8.247, 9.189, 4.136], [2.284, 8.481, 9.355], [8.579, 5.197, 10.888], [1.822, 2.71, 9.04], [3.865, 6.042, 2.122], [7.364, 4.804, 4.29], [11.35, 7.733, 5.026]], "O": [[11.321, 7.454, 0.53], [8.574, 3.234, 8.137], [6.224, 5.764, 5.425], [6.283, 1.376, 7.636], [6.419, 10.194, 8.105], [10.894, 4.659, 7.291], [0.68, 2.074, 7.722], [10.676, 7.494, 6.842], [0.455, 2.747, 10.322], [2.156, 5.71, 1.5], [3.914, 8.91, 8.484], [6.494, 8.701, 4.056], [4.594, 3.523, 10.789], [7.497, 10.149, 10.879], [6.737, 7.319, 7.991], [10.69, 11.021, 10.14], [2.791, 10.835, 1.547], [8.83, 10.927, 3.64], [11.426, 8.391, 3.229], [8.845, 4.683, 5.41], [3.826, 9.451, 5.387], [8.91, 8.54, 9.209], [7.548, 5.985, 2.875], [0.138, 5.958, 4.462], [6.213, 3.3, 4.387], [8.433, 1.405, 5.53], [2.607, 2.39, 1.161], [1.866, 10.444, 4.09], [3.987, 7.86, 2.462], [3.785, 4.94, 3.631], [11.167, 4.509, 1.672], [5.541, 4.034, 8.065], [3.276, 2.313, 7.489], [11.474, 10.324, 1.378], [8.535, 3.295, 2.947], [8.372, 9.878, 6.106], [11.416, 9.757, 5.558], [0.411, 1.031, 5.473], [0.966, 7.153, 8.952], [1.782, 9.662, 10.672], [5.011, 0.395, 10.729], [9.958, 5.613, 9.775], [2.768, 11.463, 6.638], [7.106, 4.879, 9.845], [2.828, 1.368, 10.027], [8.039, 0.862, 1.13], [8.441, 6.71, 0.43], [1.729, 7.812, 5.665], [5.207, 5.84, 0.897], [3.847, 6.046, 7.074], [9.11, 3.591, 0.167], [7.22, 1.836, 10.224], [6.056, 7.882, 10.53], [11.136, 2.491, 3.461], [10.654, 1.471, 0.998], [1.824, 3.667, 5.617], [2.949, 7.116, 10.593], [5.996, 10.447, 1.743], [2.224, 4.54, 9.089], [9.038, 0.349, 7.92], [3.076, 1.716, 4.377], [6.215, 0.011, 5.2], [8.606, 8.683, 2.228], [9.294, 7.667, 4.626], [1.362, 9.6, 7.802], [5.386, 1.558, 1.523]]}}, "structure_relaxed_by_dft": {"cubic_cell_side_angstrom": 11.389, "positions_angstrom": {"La": [[10.168, 2.727, 6.097], [9.783, 9.22, 0.049], [11.046, 11.148, 3.482], [1.703, 8.637, 1.612], [8.846, 5.834, 7.468], [10.36, 9.799, 7.768], [9.84, 6.532, 2.411], [4.437, 3.985, 5.835], [0.791, 5.571, 10.757], [9.628, 1.587, 9.903], [4.743, 5.767, 9.394], [4.241, 11.341, 8.323], [6.395, 7.995, 1.402], [7.099, 1.284, 3.402], [1.276, 0.39, 0.132], [1.571, 3.798, 3.173], [1.301, 5.667, 6.96], [5.129, 7.693, 6.132], [4.014, 10.898, 3.489]], "Nb": [[2.027, 1.665, 5.894], [4.31, 2.04, 0.043], [7.44, 0.111, 6.582], [6.95, 8.674, 9.138], [6.708, 0.121, 0.342], [6.67, 2.846, 8.784], [1.947, 9.63, 5.824], [9.939, 2.894, 1.883], [8.113, 9.111, 4.137], [2.298, 8.387, 9.299], [8.449, 5.186, 10.848], [1.828, 2.7, 8.948], [3.856, 5.928, 2.016], [7.285, 4.715, 4.188], [11.138, 7.621, 5.025]], "O": [[11.23, 7.373, 0.549], [8.419, 3.148, 8.251], [6.144, 5.718, 5.295], [6.163, 1.361, 7.673], [6.36, 10.148, 8.093], [10.742, 4.548, 7.296], [0.651, 1.984, 7.695], [10.482, 7.362, 6.823], [0.488, 2.851, 10.245], [2.092, 5.69, 1.489], [3.916, 8.783, 8.375], [6.355, 8.637, 4.002], [4.962, 3.282, 10.195], [7.406, 9.935, 10.905], [6.646, 7.244, 7.923], [10.623, 10.91, 10.005], [2.817, 10.802, 1.57], [8.74, 10.851, 3.703], [11.239, 8.31, 3.226], [8.717, 4.616, 5.388], [3.733, 9.234, 5.263], [8.816, 8.446, 9.151], [7.446, 5.924, 2.782], [0.099, 5.862, 4.411], [6.081, 3.246, 4.291], [8.24, 1.444, 5.53], [2.794, 2.559, 0.978], [1.796, 10.262, 3.984], [4.032, 7.753, 2.345], [3.724, 4.887, 3.569], [11.001, 4.444, 1.652], [5.672, 4.082, 7.773], [3.238, 2.301, 7.378], [0.021, 10.229, 1.365], [8.418, 3.262, 2.984], [8.212, 9.757, 6.107], [11.271, 9.616, 5.537], [0.373, 0.905, 5.487], [0.913, 7.161, 8.87], [1.841, 9.59, 10.607], [4.952, 0.301, 10.706], [9.864, 5.516, 9.763], [2.896, 11.352, 6.348], [7.055, 4.947, 9.699], [2.835, 1.345, 9.873], [8.184, 0.846, 1.201], [8.356, 6.773, 0.403], [1.654, 7.7, 5.656], [5.16, 5.632, 0.779], [3.779, 5.992, 7.016], [8.902, 3.541, 0.231], [7.209, 1.612, 10.223], [5.908, 7.804, 10.424], [10.962, 2.417, 3.467], [10.701, 1.483, 0.961], [1.697, 3.626, 5.571], [2.934, 7.028, 10.504], [6.012, 10.585, 1.852], [2.291, 4.53, 9.02], [8.989, 0.371, 7.82], [2.924, 1.755, 4.229], [6.074, 11.376, 5.211], [8.508, 8.66, 2.243], [9.114, 7.554, 4.617], [1.427, 9.649, 7.742], [5.583, 1.788, 1.373]]}}, "run_times": ["melt and quench on the learned potential PET-MAD-S 1.6 (with VASP's single points, to correct its pressure), 6 runs (100 atoms): 8,015 to 11,050 s each on 4 vCPUs (AMD EPYC, Intel Xeon).", "r²SCAN+rVV10 relaxation in VASP, 6 runs (100 atoms): 587 to 2,331 s each on 16 vCPUs (AMD EPYC, Intel Xeon).", "r²SCAN response to a field in VASP, 4 runs (100 atoms): 2,118 to 5,561 s each on 16 vCPUs (AMD EPYC, Intel Xeon).", "r²SCAN+rVV10 force constants in VASP, 4 runs (100 atoms): 965 to 1,272 s each on 16 vCPUs (AMD EPYC, Intel Xeon).", "r²SCAN+rVV10 elastic constants in VASP, 5 runs (100 atoms): 1,329 to 2,719 s each on 16 vCPUs (AMD EPYC, Intel Xeon).", "HSE06 levels in VASP, 4 runs (100 atoms): 413 to 543 s each on 16 vCPUs (AMD EPYC, Intel Xeon).", "r²SCAN optical spectrum in VASP, 4 runs (100 atoms): 1,124 to 1,812 s each on 16 vCPUs (AMD EPYC, Intel Xeon).", "r²SCAN response to a field in VASP (again, by damped steps, as the Born charges had missed their sum rule), 2 runs (100 atoms): 4,326 to 6,353 s each on 16 vCPUs (AMD EPYC, Intel Xeon).", "r²SCAN+rVV10 elastic constants in VASP, with no result: 1,533 s on 16 vCPUs (Intel Xeon)."]}